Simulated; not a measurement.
{"formula": "FeF2", "space_group": "P4_2/mnm", "property": "relaxed structure and formation energy", "method": {"name": "r²SCAN+U (U = 2.5 eV on Fe)", "program": "dft", "known_error": "On oxides and halides with a U in our tests, it missed measured formation enthalpies by 0.03 eV per atom and volumes by 1% on average. Its competing phases and elements may have used any of our builds. Put on one zero, their energies agreed within 0.13 meV per atom in nine of ten, but about one magnetic run in fifty ended in another state."}, "notes": ["A learned potential took the relaxation's first steps, and DFT finished it. No distortion of lower symmetry was looked for, except any that an order of spins or orbitals brings, so the crystal may be unstable against one.", "The hull is built from a list of measured and predicted phases of these elements, in the same method. Most of those were relaxed by a learned potential and then loosely by DFT, which in a few left the potential's cell as it was.", "The energies of the metals with a U, and of O₂, F₂ and Cl₂, each have a shift that is fitted to measured formation enthalpies.", "In our tests on fluorides of Cr and Co, the method favoured the metal's higher valence by about 0.2 eV per metal atom, which bears on the energy above the hull.", "The formation energy is relative to Fe's fitted energy and F₂'s fitted energy.", "In our tests on five chlorides and bromides, the gap in r²SCAN with a U was up to 1.5 eV too narrow. We have tested no fluoride, whose gap may be several eV too narrow.", "r²SCAN+U can choose the wrong magnetic order, or give one to a crystal that really has none."], "caution": "Some of these results are doubtful; see the notes after them.", "values": {"formation_energy_eV_per_atom": -2.537, "energy_above_hull_meV_per_atom": 0, "band_gap_eV": 2.93, "gap_is_direct": false, "least_direct_gap_eV": 3.1, "density_g_per_cm3": 4.24, "volume_Å3_per_atom": 12.26, "magnetic_order": "antiferromagnetic", "kind_of_order_is_decided_in_this_method": true, "net_moment_μB_per_formula_unit": 0.0, "dimensions_of_bonding": 3, "is_polar": false, "nearest_neighbours_Å": {"Fe–F": 2.0}, "neighbours": {"Fe": "6 F (2 at 2.00 and 4 at 2.13 Å) [FeF₆ octahedron, angles 77 to 103°]", "F": "3 Fe (1 at 2.00 and 2 at 2.13 Å)"}, "shortest_distances_of_other_pairs_Å": {"Fe–Fe": 3.32}, "lowest_mixture_of_other_formulas": [{"formula": "FeF3", "space_group": "R-3c", "share_of_atoms": 0.889, "formation_energy_eV_per_atom": -2.638, "structure_is_from": "the Materials Project"}, {"formula": "Fe", "share_of_atoms": 0.111}], "energy_above_that_mixture_meV_per_atom": -193}, "measured": ["Measured at an unlisted temperature: a = 4.695 Å and c = 3.310 Å (Baur and Khan, Acta Crystallographica B, 1971; COD 9007536). The relaxed volume is 0.8% larger. In the measured cell, the relaxed fractional coordinates put every atom within 0.01 Å of its measured place.", "The measured enthalpy of formation is −2.47 eV per atom, at 298 K, by third-law analysis of cell voltages, taken here to be of the form with space group P4_2/mnm (Schaefer, Bureau of Mines Report of Investigations 8096, 1975).", "The measured magnetic order is antiferromagnetic, at low temperature (quoted by Joshi et al., Scientific Reports, 2020).", "The measured ordered moment of its Fe atoms is 4.05 μB, at a low temperature (quoted by Chatterji and Hansen, arXiv:1106.1349, 2011).", "The measured Néel temperature is 78.4 K, from the specific heat (quoted by Joshi et al., Scientific Reports, 2019).", "The measured direction of the moments is along c (quoted by Donnelly, Physical Review B, 1995).", "The measured top of the magnon band is 9.79 meV, by inelastic neutron scattering (Hutchings et al., Journal of Physics C: Solid State Physics, 1970).", "The measured bulk modulus is 103.7 GPa, at 298 K, from the elastic constants (quoted by López-Moreno et al., Physical Review B, 2012).", "The measured heat capacity is 22.7 J/(K·mol of atoms), at 298 K (quoted by the CRC Handbook of Chemistry and Physics, 2000).", "The measured standard entropy is 29 J/(K·mol of atoms), at 298 K (quoted by the CRC Handbook of Chemistry and Physics, 2000).", "The measured highest Raman-active phonon that isn't an LO mode is 496 cm⁻¹, at room temperature, by Raman scattering, on a single crystal (Porto et al., Physical Review, 1967).", "The measured elastic constants are C₁₁ = 126.5 GPa, C₁₂ = 98.7 GPa, C₁₃ = 93 GPa and C₃₃ = 184 GPa, at 1.5 K (quoted by López-Moreno et al., Physical Review B, 2012). In a magnet, the spins and their domains can soften a measured modulus.", "A measured enthalpy of formation is usually for about 298 K, and from the elements in their standard states. It includes zero-point motion and the heat that the compound and its elements take up from 0 K, which a calculated formation energy leaves out.", "A real order can be non-collinear, or repeat over a longer distance than any of the few arrangements that are calculated.", "An ordered moment that is measured by neutrons includes the orbital part, and in an antiferromagnet is lowered by zero-point fluctuations of the spins, while a calculated one is the spin within a sphere.", "Measured: density 4.28 g/cm³ (rutile).", "Measured: formation enthalpy -711.3 kJ/mol (298 K).", "Measured: formation enthalpy -715 kJ/mol (powder, 298.15 K, solid-electrolyte EMF at 897-1098 K).", "Measured on FeF2 (amorphous): saturation moment per atom 1.3 μB (film, approximate; saturated at high field, below 21 K, magnetization).", "Measured: volume 12.16 Å³/atom (diffraction)."], "structure": {"cell": {"a": 4.705, "c": 3.322}, "sites": [["Fe", "2a", 0, 0, 0], ["F", "4f", 0.3006, 0.3006, 0]], "relaxed_in": "r²SCAN+U (U = 2.5 eV on Fe)", "before_relaxation": {"source": "a measured one from the Crystallography Open Database", "space_group": "P4_2/mnm", "cell": {"a": 4.695, "c": 3.31}, "sites": [["Fe", "2a", 0, 0, 0], ["F", "4f", 0.301, 0.301, 0]]}}, "notes_on_the_results": {"notes": ["Through its 6 F, Fe shares edges with 2 Fe, and corners with 8 Fe (Fe–F–Fe 129°).", "Only estimates put some other structures of this formula higher, so one may still be lower. They rest partly on a stored DFT result in the DFT code's r²SCAN+U+rVV10, shifted by a fit to the scale of the DFT code's r²SCAN+U, and partly on a structure that a learned potential relaxed, and DFT didn't. The nearest are in space groups Pbcn and P4/nbm, and are estimated to lie about 35 and 95 meV per atom higher.", "The relaxed crystal is itself among the listed phases, one from the Materials Project, and the Materials Project or the COD lists a sample in its space group.", "The lowest calculated mixture of competing phases rests on the fitted energy of Fe, with which that metal's compounds are usually off by 0.1 eV for each of its atoms, and seldom by over 0.3. Alloys and other metal-rich compounds of Fe are left out in r²SCAN+U, and one of them might lower the mixture.", "Occupations of the d shells' natural orbitals, out of 1 for each spin, with U = 2.5 eV on Fe: Fe, majority 1.00 × 4, 0.99 and minority 0.99, 0.10, 0.06, 0.03 × 2.", "The electrons with a U may settle in several states, and this is the lowest that a search found in this cell.", "The band gap is indirect, from a point near k = (0.5, 0.5, 0.32) to Γ. The least direct gap lies at Γ. Here k is in the reciprocal axes of the conventional cell."]}, "run_times": {"relaxation_and_ground_state": ["r²SCAN+U single point, 17 runs: from 5 s (6 atoms, 175 k-points, light settings) to 22 s (6 atoms, 504 k-points, spin-polarised) on 4 vCPUs, summing to 3.0 min.", "r²SCAN+U search for the lowest filling of the orbitals, 2 runs (6 atoms, 45 k-points, spin-polarised, light settings): 6 to 34 s each on 4 vCPUs (Intel Xeon).", "r²SCAN+U relaxation (6 atoms, 175 k-points, spin-polarised, 6 steps): 16 s on 4 vCPUs (Intel Xeon).", "r²SCAN+U single point with band energies, 2 runs (6 atoms, 504 k-points, spin-polarised): 14 s (bands at 13 k-points) and 25 s (bands at 155 k-points) on 4 vCPUs (Intel Xeon).", "Together these used 18 vCPU-minutes."]}}